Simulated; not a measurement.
{"formula": "Cu2HgGeS4", "space_group": "I-42m", "property": "core-level binding energy in X-ray photoemission", "of": {"line": "Hg 4f7/2"}, "method": {"name": "HSE06 without the valence electrons' spin–orbit coupling, with a core electron taken out of one atom in a supercell of 64 atoms, and the valence electrons relaxed (ΔSCF)", "program": "dft", "known_error": "In our tests without moments, this calculation in HSE06 put 15 measured lines of elements past Ti too low by 0.4 to 2.8 eV, so only differences between one element's crystals should be set against measurements."}, "notes": ["The hole leaves the supercell charged. The DFT code adds 0.18 eV for its periodic images, with the electrons' permittivity of 10.4 to 10.8 that it gives in r²SCAN.", "Counted from the valence band's top, an energy tells as much of that top as of the atom's charge, and a spectrum that is counted from the Fermi level would lie higher.", "The energies are the calculation's own, with no measured line to set their scale. In the supercell, the DFT code's search for a lower state of the electrons was off. Satellites, vibrations and surfaces are left out.", "The remaining notes are on the crystal's structure and ground state.", "The ground state's two gaps alone don't show whether spin–orbit coupling has inverted the bands.", "r²SCAN puts Cu's and Ag's filled d levels too high, so such a compound's gap is typically 0.6 to 1.1 eV too narrow, and can close."], "structure": {"cell": {"a": 5.507, "c": 10.492}, "sites": [["Cu", "4d", 0, 0.5, 0.25], ["Hg", "2a", 0, 0, 0], ["Ge", "2b", 0, 0, 0.5], ["S", "8i", 0.2251, 0.2251, 0.365]], "relaxed_in": "r²SCAN", "starting_structure": "a measured one from the Crystallography Open Database"}, "values": {"binding_energy_from_the_valence_band_top_eV": 98.61, "counted_from": "the valence band's top"}, "ground_state": {"method": "r²SCAN", "program": "dft", "energy_above_hull_meV_per_atom": 0, "magnetic_order": "none"}, "notes_on_the_results": {"notes": ["The same calculation in plain r²SCAN gives 100.11 eV. Part of that difference is the core's own, and alike in all of the element's crystals."]}, "run_times": {"this_property": ["HSE06 single point (8 atoms, 72 k-points): 18 s on 16 vCPUs (AMD EPYC).", "r²SCAN DFPT permittivity and Born charges with their ground state (8 atoms, 200 k-points, 10×10×10 k-mesh for the density and further k-points of its own for the field's response): 38 s on 16 vCPUs (AMD EPYC).", "pydefect, image-charge correction: 2 s on 4 vCPUs (Intel Xeon).", "HSE06 ΔSCF core-level binding energy from a ground state and a spin-polarised core-hole run (64 atoms, 9 k-points): 29 min on 32 vCPUs (AMD EPYC).", "r²SCAN single point (8 atoms, 72 k-points): 6 s on 4 vCPUs (AMD EPYC).", "r²SCAN ΔSCF core-level binding energy from a ground state and a spin-polarised core-hole run (64 atoms, 9 k-points): 73 s on 16 vCPUs (AMD EPYC).", "Together these used 16 vCPU-hours."]}}